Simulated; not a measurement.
{"material": "amorphous SiO₂/largely crystalline HfO₂ with an oxide layer of 75% B and 25% Tm", "family": "dipole layers between amorphous silica and largely crystalline hafnia", "design": {"dopant": "Tm", "codopant": "B", "share": 75}, "added_cations_1e14_per_cm2": {"B": 5.44, "Tm": 1.81}, "method": "Learned potentials made this structure. NEP89 quenched the two films, and PET-MAD relaxed them, and then, with every mass set to 25 u, melted the middle of the stack at 5000 K, held it at 3200 K for 4.5 ps, cooled it to 1400 K in 9 ps and then to 100 K, and relaxed it. r²SCAN in our DFT code at 500 eV (PAW, Γ point, dipole correction) then relaxed it for up to 12 steps, towards 0.12 eV/Å. Atoms tagged 0 stayed where the potentials put them, and those tagged 2 moved as one body. The undoped stacks' and crystalline oxides' values were calculated beforehand in our DFT code, with the same PAW files. A threshold shift is the vacuum step of a blank, which is the same stack with a layer of HfO₂, less this stack's. The learned potential is poor for open 4f shells, so it melted Lu in place of Tm, and only the DFT relaxation tells the two apart. There Tm is trivalent, with its 4f electrons held in the core, so their levels are left out of the gap.", "check_against_measurements": "This method missed its check: for six elements, differences between mean shifts were 0.32 V off, where 0.25 was allowed and predicting no change gives 0.44. That supports a large change's direction, and not its size. The other quantities are unchecked. No measured shift was compared for B. No measured shift was compared for Tm.", "limits": "There is no silicon channel, gate metal or fixed charge, and the layer was put at the interface by hand. The potentials have no explicit long-range electrostatics. PET-MAD's energies favour large dipoles more than r²SCAN's do, so it probably exaggerates differences between layers. The slab's free faces can set its gap. The melt's height is fixed by an assumed volume for each oxide, which the added thickness mostly repeats.", "note": "This is one small glass. Its step scatters from glass to glass by 0.6 to 1.2 V, depending on the layer, so only the mean of many is a prediction. A state's shares are as our DFT code divides it among the atoms, and another division would give other shares.", "caution": "Some of these results are doubtful; see the notes after them.", "zero_of_the_shifts": "The blank only adds HfO₂ to HfO₂, which should shift nothing, yet its vacuum step lies 0.26 ± 0.05 V from that of the stack with no layer, for an unknown cause. So the zero of these shifts is unsure by about that much, and those from the blank were mostly more negative than the measured ones. This layer's mean shift is negative from the blank and positive from the stack with no layer, so the calculation doesn't show which way it moves a threshold.", "threshold_shift_of_all_cells_V": {"mean": -0.228, "standard_error": 0.086, "cells": 127, "mean_from_the_stack_with_no_layer": 0.036}, "r2SCAN": {"vacuum_step_hafnia_less_silica_eV": -0.098, "slab_gap_eV": 3.721, "highest_filled_state_shares": {"O": 0.95, "Si": 0.0, "Hf": 0.04, "B": 0.0, "Tm": 0.0}, "lowest_empty_state_shares": {"O": 0.6, "Si": 0.39, "Hf": 0.0, "B": 0.0, "Tm": 0.01}, "threshold_shift_V": -1.546, "largest_force_left_eV_per_angstrom": 1.681, "dopants": {"B": {"effective_coordination_number": 2.98, "oxygen_bond_angstrom": 1.365, "share_of_its_oxygens_on_Si": 0.13, "share_of_its_oxygens_on_Hf": 0.6}, "Tm": {"effective_coordination_number": 5.08, "oxygen_bond_angstrom": 2.199, "share_of_its_oxygens_on_Si": 0.46, "share_of_its_oxygens_on_Hf": 0.62}}, "Si_O_Si_bridges": 44, "oxygens_on_one_Si": 7, "O_O_bonds": 0}, "structure_from_the_learned_potentials": {"cell_angstrom": [10.5, 10.5, 29.0], "elements": "O Si Si O O Si Si O O Si O O Si O O O O O Si O O O O O O O O O Si O O Si O O O Si Si O O O Si O O O Si O O Si O O Si Si Si O Si O O O O Si O O Si Si Si O Si Si O O O O O O Hf O Hf Hf O O O O Hf Hf O Hf O O O O O O Hf Hf O O Hf Hf O O Hf O O Hf Hf O O O O Hf Hf O O Hf O O Hf O O O O O Hf O O Hf O Hf O Hf O O O O Hf O O O Hf O O O O Hf O B O B O B O O O B O Tm B O O O Tm B O O", "tags": "01110100000101101000111101010101000000001111011110100011100101011101100111221122212122111222121122112212222111121121112212121211122222121122112111111111111111111111", "positions_angstrom": [[0.079, 10.281, 7.808], [7.628, 4.566, 14.228], [7.17, 5.546, 11.272], [0.976, 3.628, 9.945], [1.404, 2.57, 7.604], [6.973, 3.087, 9.262], [5.028, 10.358, 7.172], [2.867, 2.865, 5.494], [10.083, 4.404, 7.828], [9.795, 4.608, 6.216], [2.537, 8.238, 8.576], [6.809, 3.206, 14.462], [1.362, 2.436, 5.983], [9.036, 8.737, 11.902], [4.402, 0.17, 11.269], [9.0, 10.304, 5.649], [7.773, 6.925, 10.616], [5.268, 10.115, 8.751], [1.043, 3.939, 8.404], [8.203, 4.44, 5.865], [8.6, 9.153, 9.306], [5.673, 5.962, 11.688], [0.351, 2.418, 12.145], [0.632, 8.834, 10.279], [4.459, 1.349, 6.869], [0.531, 10.293, 12.35], [0.972, 0.906, 5.592], [4.684, 8.071, 10.314], [0.024, 10.211, 6.17], [1.53, 4.753, 12.209], [4.045, 9.175, 6.639], [3.93, 1.571, 12.133], [6.815, 3.069, 7.648], [0.403, 8.743, 5.649], [2.076, 5.134, 8.009], [9.358, 0.05, 8.86], [3.682, 5.298, 8.231], [0.218, 3.483, 5.456], [10.279, 6.094, 5.766], [7.656, 1.917, 5.529], [4.411, 6.593, 10.929], [0.73, 7.408, 12.491], [7.557, 9.163, 18.032], [2.802, 2.426, 11.353], [0.621, 7.326, 6.389], [4.05, 5.484, 9.785], [2.304, 6.689, 16.621], [5.17, 9.616, 10.294], [6.674, 9.476, 11.021], [2.228, 7.192, 6.179], [0.161, 8.803, 11.852], [4.264, 2.882, 6.34], [7.805, 0.562, 6.394], [8.265, 0.832, 7.939], [10.074, 1.046, 11.82], [6.87, 1.839, 10.141], [7.195, 4.513, 9.957], [6.435, 10.212, 6.39], [4.238, 3.925, 7.597], [1.664, 6.295, 11.753], [4.31, 6.599, 7.477], [1.305, 6.405, 10.168], [3.308, 7.849, 7.187], [1.456, 3.314, 11.447], [1.148, 7.727, 9.237], [9.839, 0.869, 10.169], [7.058, 3.302, 6.077], [8.011, 8.531, 10.68], [3.203, 6.733, 11.976], [5.545, 3.432, 5.46], [0.199, 7.421, 7.974], [7.853, 4.924, 12.602], [1.697, 7.006, 19.41], [4.301, 5.513, 17.988], [4.222, 3.812, 22.018], [0.341, 3.814, 23.493], [5.998, 9.212, 19.402], [5.832, 5.472, 19.425], [5.638, 5.567, 21.536], [3.108, 5.562, 21.731], [2.782, 0.31, 23.541], [6.92, 7.275, 19.632], [6.886, 2.061, 23.119], [3.344, 7.434, 18.258], [8.36, 5.562, 21.731], [6.887, 9.06, 23.119], [3.379, 1.094, 13.591], [4.481, 0.446, 19.557], [9.828, 3.865, 20.051], [8.032, 7.31, 23.543], [5.591, 3.815, 23.491], [5.635, 2.064, 21.534], [8.399, 0.538, 17.998], [1.637, 9.059, 23.12], [3.003, 9.586, 14.794], [2.04, 1.434, 18.702], [1.637, 5.56, 23.121], [4.224, 7.312, 22.02], [9.438, 2.363, 17.946], [3.236, 4.47, 16.167], [1.637, 2.061, 23.119], [0.341, 0.314, 23.492], [6.154, 0.519, 14.37], [9.474, 3.812, 22.019], [9.473, 7.313, 22.019], [0.34, 7.316, 23.495], [0.386, 2.065, 21.535], [9.96, 0.224, 19.586], [2.198, 9.204, 18.365], [0.504, 8.813, 19.363], [0.349, 5.458, 19.366], [3.109, 9.061, 21.731], [6.852, 6.06, 17.357], [5.836, 1.92, 15.606], [8.032, 0.31, 23.542], [4.551, 3.797, 19.98], [8.349, 7.299, 18.17], [9.514, 0.231, 16.366], [2.782, 7.308, 23.543], [3.108, 2.063, 21.73], [9.644, 7.263, 19.902], [8.359, 9.062, 21.731], [10.218, 3.782, 16.535], [2.783, 3.811, 23.544], [4.437, 7.308, 19.921], [9.473, 0.312, 22.018], [6.743, 1.508, 17.322], [5.859, 2.335, 19.307], [7.033, 0.546, 19.659], [4.222, 0.312, 22.018], [5.59, 0.316, 23.492], [0.388, 5.566, 21.536], [8.359, 2.063, 21.729], [5.59, 7.315, 23.494], [3.32, 0.264, 17.872], [0.387, 9.065, 21.535], [6.754, 5.765, 14.931], [5.236, 2.428, 12.303], [6.888, 5.56, 23.12], [5.638, 9.065, 21.536], [4.669, 8.979, 17.845], [7.032, 3.898, 19.344], [8.033, 3.81, 23.543], [0.37, 2.234, 19.346], [1.092, 3.938, 18.249], [1.681, 9.542, 15.223], [8.331, 7.209, 16.004], [0.18, 0.824, 16.031], [1.024, 5.091, 15.577], [2.24, 5.41, 16.115], [9.0, 4.475, 15.085], [4.881, 3.229, 17.361], [1.39, 0.094, 16.112], [4.151, 4.371, 17.191], [10.154, 8.327, 17.673], [6.739, 0.968, 12.401], [7.273, 6.326, 16.066], [0.323, 2.127, 15.686], [8.72, 1.138, 12.596], [3.95, 0.965, 15.935], [0.0, 7.105, 15.903], [3.487, 0.374, 14.743], [9.709, 5.668, 17.708], [0.802, 8.639, 14.853]]}, "structure_after_r2SCAN": {"cell_angstrom": [10.5, 10.5, 29.0], "elements": "O Si Si O O Si Si O O Si O O Si O O O O O Si O O O O O O O O O Si O O Si O O O Si Si O O O Si O O O Si O O Si O O Si Si Si O Si O O O O Si O O Si Si Si O Si Si O O O O O O Hf O Hf Hf O O O O Hf Hf O Hf O O O O O O Hf Hf O O Hf Hf O O Hf O O Hf Hf O O O O Hf Hf O O Hf O O Hf O O O O O Hf O O Hf O Hf O Hf O O O O Hf O O O Hf O O O O Hf O B O B O B O O O B O Tm B O O O Tm B O O", "tags": "01110100000101101000111101010101000000001111011110100011100101011101100111221122212122111222121122112212222111121121112212121211122222121122112111111111111111111111", "positions_angstrom": [[0.079, 10.281, 7.808], [7.545, 4.597, 13.84], [7.094, 5.667, 11.056], [0.892, 3.613, 9.931], [1.404, 2.57, 7.604], [6.846, 3.177, 9.233], [5.028, 10.358, 7.172], [2.867, 2.865, 5.494], [10.083, 4.404, 7.828], [9.795, 4.608, 6.216], [2.537, 8.238, 8.576], [6.954, 3.13, 13.975], [1.362, 2.436, 5.983], [9.005, 8.614, 11.927], [4.463, 0.276, 11.239], [9.0, 10.304, 5.649], [7.684, 7.019, 10.396], [5.268, 10.115, 8.751], [1.043, 3.939, 8.404], [8.203, 4.44, 5.865], [8.616, 9.184, 9.314], [5.649, 6.058, 11.642], [0.346, 2.354, 12.133], [0.604, 8.733, 10.328], [4.459, 1.349, 6.869], [0.548, 10.238, 12.243], [0.972, 0.906, 5.592], [4.598, 8.156, 10.36], [0.024, 10.211, 6.17], [1.574, 4.673, 12.168], [4.045, 9.175, 6.639], [3.761, 1.494, 12.146], [6.815, 3.069, 7.648], [0.403, 8.743, 5.649], [2.076, 5.134, 8.009], [9.358, 0.05, 8.86], [3.682, 5.298, 8.231], [0.218, 3.483, 5.456], [10.279, 6.094, 5.766], [7.656, 1.917, 5.529], [4.352, 6.659, 10.93], [0.645, 7.246, 12.471], [7.293, 9.264, 17.49], [2.771, 2.371, 11.206], [0.621, 7.326, 6.389], [4.022, 5.532, 9.784], [2.047, 6.807, 16.035], [5.178, 9.663, 10.304], [6.677, 9.529, 11.002], [2.228, 7.192, 6.179], [0.131, 8.714, 11.918], [4.264, 2.882, 6.34], [7.805, 0.562, 6.394], [8.265, 0.832, 7.939], [10.102, 0.98, 11.753], [6.678, 2.002, 10.189], [7.01, 4.666, 9.741], [6.435, 10.212, 6.39], [4.238, 3.925, 7.597], [1.648, 6.211, 11.724], [4.31, 6.599, 7.477], [1.335, 6.351, 10.134], [3.308, 7.849, 7.187], [1.427, 3.254, 11.405], [1.151, 7.696, 9.244], [9.897, 0.909, 10.1], [7.058, 3.302, 6.077], [7.998, 8.583, 10.673], [3.151, 6.744, 11.988], [5.545, 3.432, 5.46], [0.199, 7.421, 7.974], [7.874, 4.944, 12.244], [1.44, 7.103, 18.837], [4.037, 5.66, 17.416], [3.98, 3.908, 21.45], [0.098, 3.911, 22.924], [5.758, 9.295, 18.867], [5.573, 5.563, 18.857], [5.396, 5.663, 20.967], [2.866, 5.658, 21.162], [2.54, 0.407, 22.972], [6.677, 7.369, 19.091], [6.644, 2.157, 22.55], [3.069, 7.543, 17.693], [8.117, 5.658, 21.162], [6.645, 9.157, 22.55], [3.007, 0.764, 13.309], [4.25, 0.492, 19.087], [9.599, 3.944, 19.469], [7.789, 7.407, 22.974], [5.349, 3.911, 22.922], [5.393, 2.161, 20.965], [8.118, 0.647, 17.445], [1.395, 9.156, 22.552], [2.575, 9.691, 15.029], [1.848, 1.544, 18.176], [1.395, 5.657, 22.553], [3.982, 7.408, 21.451], [9.295, 2.39, 17.366], [3.082, 4.648, 15.518], [1.395, 2.157, 22.55], [0.099, 0.411, 22.924], [6.088, 0.542, 14.202], [9.232, 3.908, 21.45], [9.231, 7.41, 21.45], [0.098, 7.413, 22.926], [0.144, 2.162, 20.967], [9.721, 0.314, 19.012], [1.912, 9.313, 17.833], [0.218, 8.906, 18.782], [0.11, 5.558, 18.814], [2.867, 9.157, 21.162], [6.599, 6.091, 16.867], [5.593, 2.125, 15.114], [7.79, 0.407, 22.973], [4.298, 3.9, 19.39], [8.078, 7.408, 17.616], [8.898, 0.405, 15.632], [2.54, 7.405, 22.975], [2.866, 2.16, 21.161], [9.387, 7.345, 19.325], [8.116, 9.159, 21.162], [10.04, 3.888, 16.047], [2.541, 3.907, 22.976], [4.185, 7.399, 19.349], [9.23, 0.409, 21.449], [6.484, 1.722, 16.874], [5.656, 2.441, 18.795], [6.809, 0.629, 19.13], [3.98, 0.409, 21.449], [5.348, 0.412, 22.923], [0.146, 5.663, 20.968], [8.117, 2.159, 21.16], [5.348, 7.411, 22.926], [3.12, 0.314, 17.415], [0.145, 9.161, 20.966], [6.482, 5.645, 14.486], [4.888, 2.422, 12.666], [6.645, 5.657, 22.552], [5.395, 9.161, 20.967], [4.429, 9.067, 17.322], [6.804, 3.999, 18.844], [7.791, 3.907, 22.975], [0.167, 2.3, 18.804], [0.888, 4.043, 17.694], [1.161, 9.746, 14.922], [7.957, 7.302, 15.442], [-0.495, 1.063, 15.26], [0.842, 5.14, 15.025], [2.039, 5.535, 15.53], [8.878, 4.835, 14.673], [4.716, 3.455, 16.747], [0.754, 0.454, 15.385], [3.955, 4.557, 16.577], [9.869, 8.441, 17.08], [6.722, 1.183, 12.362], [6.977, 6.348, 15.567], [-0.404, 2.355, 14.873], [8.707, 0.924, 12.436], [3.729, 1.135, 15.552], [-0.35, 7.075, 15.292], [3.138, 0.38, 14.596], [9.49, 5.777, 17.139], [0.441, 8.769, 14.405]]}, "notes_on_the_results": {"known_limit": "Where our DFT code holds a lanthanide's 4f shell in the core, it uses pslibrary's PAW files with an added f projector. That projector was set by agreement with VASP, so a repeat in VASP isn't wholly independent. "}, "run_times": ["melt and quench of 2 cells with the learned potential PET-MAD, 64 runs (164 atoms): 2,099 to 4,952 s each on 4 vCPUs (AMD EPYC, Intel Xeon).", "r²SCAN relaxation in our DFT code, 128 runs (164 atoms): 104 to 811 s each on 16 vCPUs (AMD EPYC, Intel Xeon).", "HSE06 single point in our DFT code, 4 runs (164 atoms): 453 to 1,046 s each on 16 vCPUs (AMD EPYC, Intel Xeon)."]}